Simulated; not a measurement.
{"formula": "LuRh3B", "space_group": "Pm-3m", "property": "magnetic moments under pressure", "method": {"name": "r²SCAN, from cells of slightly less and more volume with the shape and atoms relaxed, at 0 K", "program": "dft", "known_error": "In our tests of r²SCAN on three strongly magnetic metals, the net moment's fall with pressure was within 12% of the measured one in two of them, but three times too small in YFe₂, and in 29 crystals whose d ln m/d ln V was 1 or more, another meta-GGA found no magnetic order in half, and typically differed by a factor of two in the rest."}, "caution": "The crystal's structure or ground state is in some doubt; see the notes after the results.", "structure": {"cell": {"a": 4.142}, "sites": [["Lu", "1a", 0, 0, 0], ["Rh", "3c", 0, 0.5, 0.5], ["B", "1b", 0.5, 0.5, 0.5]], "relaxed_in": "r²SCAN", "starting_structure": "a measured one from the Crystallography Open Database"}, "values": {"log_moment_slope_with_log_volume": 6.82, "hydrostatic_bulk_modulus_GPa": 205}, "ground_state": {"method": "r²SCAN", "program": "dft", "energy_above_hull_meV_per_atom": 0, "magnetic_order": "ferromagnetic", "kind_of_order_is_decided_in_this_method": false}, "notes_on_the_results": {"notes": ["With 2% less and more volume (steps of 0.02 in ln V), and the shape and atoms relaxed, in the same magnetic order, the pressure changes by +4.30 and −3.91 GPa, which is a bulk modulus of 205 GPa.", "The integral of the spin density's size, which is 0.12 μB per atom, changes by −13.07% when squeezed and by +14.21% when stretched, so d ln m/d ln V is 6.82. The net moment changes by −0.053 and +0.057 μB per formula unit.", "The remaining notes are on the crystal's structure and ground state.", "The magnetic order is undecided, since the lowest states are too close to rank with confidence. DFT often gives a metal weak moments that the real one lacks, so this one's may not be real."]}, "run_times": {"this_property": ["r²SCAN relaxation in a fixed cell, 3 runs (5 atoms, 1,372 k-points, spin-polarised, 1 step): 8 to 9 s each on 16 vCPUs (AMD EPYC), summing to 25 s."]}}